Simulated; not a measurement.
{"formula": "Nb2Zn3Ga", "space_group": "R-3m", "property": "relaxed structure and formation energy", "method": {"name": "r²SCAN", "program": "dft", "known_error": "On alloys and other crystals with few anions or none in our tests, it missed measured formation enthalpies by 0.05 eV per atom and volumes by 1.5% on average. Its competing phases and elements may have used any of our builds. Put on one zero, their energies agreed within 0.13 meV per atom in nine of ten, but about one magnetic run in fifty ended in another state."}, "notes": ["A learned potential took the relaxation's first steps, and DFT finished it. No distortion of lower symmetry was looked for, except any that an order of spins or orbitals brings, so the crystal may be unstable against one.", "The hull is built from a list of measured and predicted phases of these elements, in the same method. Most of those were relaxed by a learned potential and then loosely by DFT, which in a few left the potential's cell as it was.", "In our tests the cohesive energies of 22 transition metals missed by 0.4 eV per atom on average, and a compound carries its elements' errors in proportion.", "The states at the Fermi level are averaged over about 0.1 eV.", "The formation energy is relative to bcc Nb, hcp Zn and α-Ga.", "Our list of phases has no other structure of this formula, so none was compared."], "structure": {"cell": {"a": 4.982, "c": 12.449}, "sites": [["Nb", "6c", 0, 0, 0.3727], ["Zn", "9d", 0.5, 0, 0.5], ["Ga", "3a", 0, 0, 0]], "relaxed_in": "r²SCAN", "before_relaxation": {"source": "a calculated one from the Alexandria database", "space_group": "R-3m", "cell": {"a": 5.025, "c": 12.568}, "sites": [["Nb", "6c", 0, 0, 0.3724], ["Zn", "9d", 0.5, 0, 0.5], ["Ga", "3a", 0, 0, 0]]}}, "values": {"formation_energy_eV_per_atom": -0.304, "energy_above_hull_meV_per_atom": 3, "cohesive_energy_eV_per_atom": 3.66, "band_gap_eV": 0.0, "states_at_fermi_level_per_eV_per_atom": 0.48, "unenhanced_sommerfeld_coefficient_mJ_per_K2_per_mol_of_atoms": 1.12, "density_g_per_cm3": 8.41, "volume_Å3_per_atom": 14.86, "magnetic_order": "none", "dimensions_of_bonding": 3, "is_polar": false, "nearest_neighbours_Å": {"Zn–Zn": 2.49, "Zn–Ga": 2.52, "Nb–Ga": 2.92}, "neighbours": {"Nb": "3 Ga at 2.92 Å, 9 Zn (3 at 2.94 and 6 at 2.95 Å) and 4 Nb (3 at 3.04 and 1 at 3.17 Å)", "Zn": "4 Zn at 2.49 Å, 2 Ga at 2.52 Å and 6 Nb (2 at 2.94 and 4 at 2.95 Å) [icosahedron]", "Ga": "6 Zn at 2.52 Å and 6 Nb at 2.92 Å [icosahedron]"}, "lowest_mixture_of_other_formulas": [{"formula": "Nb2Zn5Ga", "space_group": "I4/mmm", "share_of_atoms": 0.667, "formation_energy_eV_per_atom": -0.276, "structure_is_from": "our own calculations"}, {"formula": "Nb3Ga2", "space_group": "P4/mbm", "share_of_atoms": 0.208, "formation_energy_eV_per_atom": -0.449, "structure_is_from": "the Materials Project"}, {"formula": "NbZn2", "space_group": "P6_3/mmc", "share_of_atoms": 0.125, "formation_energy_eV_per_atom": -0.232, "structure_is_from": "the Materials Project"}], "energy_above_that_mixture_meV_per_atom": 3}, "notes_on_the_results": {"notes": ["The relaxed crystal is itself among the listed phases, one from Alexandria.", "No lower state came from starting with parallel or opposed spins."]}, "run_times": {"relaxation_and_ground_state": ["The learned potential PET-MAD, first guess at the structure, which DFT may not use (6 atoms): 15 s on 4 vCPUs (AMD EPYC).", "r²SCAN single point, 12 runs: from 5 s (6 atoms, 7×7×7 k-mesh, light settings) to 16 s (12 atoms, 196 k-points, spin-polarised, light settings) on 4 vCPUs (Intel Xeon), summing to 1.8 min.", "r²SCAN single point, 2 runs (12 atoms, spin-polarised, light settings): 8 s (216 k-points) and 14 s (256 k-points) on 16 vCPUs (Intel Xeon).", "r²SCAN relaxation (6 atoms, 432 k-points, 6 steps): 13 s on 4 vCPUs (Intel Xeon).", "r²SCAN single point with band energies (6 atoms, 8×8×8 k-mesh, bands at 247 k-points): 12 s on 4 vCPUs (Intel Xeon).", "Together these used 16 vCPU-minutes."]}}